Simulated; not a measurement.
{"material": "amorphous Sn₅₃Zn₃₁W₁₆ oxide", "family": "amorphous oxide semiconductors", "design": {"base": "Sn", "second": "W", "second_percent": 16, "third": "Zn", "third_percent": 31, "fourth": null, "fourth_percent": 0}, "nominal_atomic_percent": {"O": 64.91, "Sn": 18.6, "W": 5.61, "Zn": 10.88}, "method": "One cell of this glass, which learned potentials quenched from the melt and DFT then relaxed. One cell's values scatter about the glass's. Springs kept the hot anions from pairing. So fast a quench leaves more disorder than a real glass has, and the composition may really crystallise or unmix. VASP then calculated the cells in r²SCAN+rVV10 at one k-point, without spin. A cell counts as relaxed if no force is over 0.15 eV/Å. A learned potential proposes how the ions follow a strain or a field, and directions in which it slides are pinned. That can leave one cell's modulus a fifth too high. The moduli are Voigt's averages, an upper bound. Neighbours are counted within 1.32 times the cation's usual distance to its three nearest anions, and their means are over the cations. The mean bond length averages each kind of bond's median. The formation energy is from the elements' crystals and molecules, whose runs had their own cutoff and k-meshes, with no correction. The electrons' responses are plain r²SCAN's. ε∞ is from our DFT code, by perturbation theory on a 3×3×3 mesh, with the cells as VASP had relaxed them. The ions' part of κ is VASP's, with Born charges from a finite field at one k-point. The spectrum is VASP's, of independent electrons on a 3×3×3 mesh, with the empty bands raised by HSE06's shift. Tauc's line is fitted where α is 30,000 to 200,000 per cm, and no gap is given where it ends well below the cells' lowest transitions. The index is at 633 nm, from our DFT code's ε∞, with that spectrum's dispersion.", "check_against_measurements": {"summary": "Against measurements on dense films and bulk glasses of oxides and oxynitrides, this method's mean error, and its root-mean-square error in a change, were: density 1% low and 5% (45 cases); Young's modulus 18% low and 21% (29 cases); index 1% high and 3% (34 cases); dielectric constant κ 3% low and 37% (76 cases); Tauc gap 13% low and 23% (31 cases, and 1 with no value). Over amorphous materials of all sorts, they were 1% high and 2% for 50 bond lengths, and 1% high and 13% for 53 coordination numbers. No formation energy or thermal conductivity was compared. Those cases had ε∞ from VASP's finite field at one k-point, so the index and κ with our DFT code's ε∞ haven't been compared with measurements.", "properties": {"density": {"bar": "met", "least_change_taken_as_resolved": "12%"}, "Young's modulus": {"bar": "missed, with an error in a change of 21% (23% among films), against a bar of 11% and 64% for predicting no change", "least_change_taken_as_resolved": "26%"}, "refractive index": {"bar": "missed, with an error in a change of 4.1% among films, against a bar of 3.5% and 19% for predicting no change", "least_change_taken_as_resolved": "7%"}, "dielectric constant κ": {"bar": "missed, with an error in a change of 37% (45% among films), against a bar of 15% and 90% for predicting no change", "least_change_taken_as_resolved": "57%"}, "mean bond length": {"bar": "missed, with an error in a change of 2.7% among films, against a bar of 2% and 22% for predicting no change", "least_change_taken_as_resolved": "4%"}, "mean coordination number": {"bar": "missed, with an error in a change of 13% (15% among films), against a bar of 10% and 69% for predicting no change", "least_change_taken_as_resolved": "17%"}}}, "atoms_in_the_cell": {"O": 64, "Sn": 19, "W": 5, "Zn": 11}, "density_g_per_cm3": 6.645, "youngs_modulus_gpa": 112.159, "mean_coordination": 5.457, "mean_bond_length_angstrom": 2.032, "formation_energy_ev_per_atom": -1.831, "static_dielectric_constant": 17.904, "refractive_index": 2.136, "tauc_gap_ev": 3.417, "bulk_modulus_gpa": 100.272, "shear_modulus_gpa": 42.692, "electronic_dielectric_constant": 4.355, "hse06_gap_between_levels_at_gamma_ev": 2.983, "failures": [], "structure_from_the_learned_potential": {"cubic_cell_side_angstrom": 10.743, "positions_angstrom": {"O": [[0.801, 1.246, 5.079], [1.37, 1.769, 2.076], [7.31, 7.475, 9.308], [0.354, 8.058, 1.618], [0.508, 5.497, 3.108], [1.101, 2.702, 9.35], [2.033, 8.337, 6.93], [5.642, 5.869, 0.484], [1.999, 10.338, 10.355], [5.239, 9.152, 1.978], [4.413, 0.106, 8.11], [7.707, 8.004, 1.194], [3.791, 2.021, 1.076], [5.973, 6.214, 3.173], [4.241, 4.317, 2.309], [9.97, 10.409, 0.294], [4.862, 8.048, 7.189], [10.317, 3.649, 4.568], [8.726, 8.416, 4.321], [4.468, 2.461, 5.443], [3.597, 4.721, 9.83], [2.745, 5.931, 7.509], [10.726, 9.875, 8.577], [2.294, 3.461, 3.758], [2.691, 5.838, 4.684], [8.572, 4.738, 9.37], [9.355, 2.825, 7.267], [2.921, 10.258, 2.673], [0.363, 5.897, 5.895], [5.389, 0.808, 3.235], [6.6, 0.579, 6.443], [3.805, 2.822, 7.919], [6.589, 3.608, 3.439], [4.656, 8.24, 9.99], [8.135, 1.172, 4.476], [7.826, 5.867, 6.57], [5.141, 5.741, 5.804], [0.875, 9.317, 4.517], [1.689, 7.305, 9.954], [5.98, 4.954, 8.224], [10.185, 7.932, 7.057], [5.499, 0.025, 10.458], [6.269, 9.265, 4.329], [6.603, 2.472, 8.756], [8.603, 5.728, 4.058], [9.518, 10.661, 6.316], [0.553, 5.083, 8.69], [3.914, 8.077, 4.206], [7.585, 8.6, 6.941], [1.728, 3.65, 6.38], [6.05, 3.139, 0.653], [10.215, 5.229, 0.703], [7.594, 0.616, 1.424], [6.871, 3.488, 5.954], [7.656, 10.108, 9.358], [1.797, 0.514, 7.316], [9.435, 2.132, 10.541], [1.797, 4.199, 0.905], [9.873, 7.667, 9.803], [3.023, 6.757, 1.518], [3.813, 10.54, 5.147], [7.882, 5.032, 1.561], [10.095, 0.028, 2.769], [9.398, 2.602, 2.32]], "Sn": [[0.986, 6.914, 8.009], [7.734, 3.905, 7.77], [6.3, 0.549, 8.501], [1.176, 6.222, 1.29], [2.325, 4.08, 8.433], [8.895, 8.805, 8.473], [0.645, 9.788, 6.488], [6.254, 1.946, 4.667], [9.503, 4.527, 2.726], [6.363, 6.907, 7.622], [6.339, 8.886, 0.068], [1.247, 0.28, 3.429], [9.726, 1.903, 5.549], [3.532, 7.187, 6.04], [10.25, 3.828, 9.905], [6.811, 5.2, 4.764], [7.786, 9.939, 5.428], [3.547, 1.13, 6.641], [0.56, 8.974, 10.542]], "W": [[6.046, 4.635, 1.659], [1.253, 4.613, 4.954], [4.487, 9.767, 3.551], [2.68, 3.079, 1.961], [9.28, 1.038, 1.304]], "Zn": [[7.089, 7.935, 3.03], [3.721, 9.909, 9.737], [10.189, 8.741, 3.16], [5.176, 3.649, 9.581], [4.817, 4.014, 6.672], [3.928, 6.322, 3.128], [5.613, 1.22, 1.276], [1.062, 0.811, 9.143], [3.802, 6.576, 10.43], [9.339, 6.867, 5.567], [8.46, 6.457, 10.722]]}}, "structure_relaxed_by_dft": {"cubic_cell_side_angstrom": 10.711, "positions_angstrom": {"O": [[0.821, 1.246, 5.076], [1.373, 1.738, 2.067], [7.304, 7.466, 9.306], [0.365, 8.037, 1.616], [0.499, 5.497, 3.116], [1.102, 2.683, 9.338], [2.03, 8.304, 6.914], [5.613, 5.863, 0.499], [2.019, 10.293, 10.331], [5.217, 9.117, 1.95], [4.408, 0.084, 8.038], [7.707, 8.003, 1.209], [3.763, 2.015, 0.988], [5.949, 6.197, 3.165], [4.217, 4.266, 2.305], [9.964, 10.36, 0.31], [4.856, 8.054, 7.142], [10.266, 3.646, 4.57], [8.694, 8.397, 4.323], [4.449, 2.47, 5.409], [3.581, 4.689, 9.823], [2.758, 5.897, 7.493], [10.697, 9.856, 8.566], [2.25, 3.447, 3.731], [2.673, 5.827, 4.665], [8.544, 4.731, 9.355], [9.33, 2.832, 7.27], [2.897, 10.183, 2.62], [0.37, 5.874, 5.922], [5.351, 0.824, 3.214], [6.582, 0.602, 6.41], [3.801, 2.8, 7.902], [6.576, 3.61, 3.427], [4.674, 8.2, 9.92], [8.125, 1.178, 4.45], [7.799, 5.88, 6.564], [5.109, 5.726, 5.769], [0.86, 9.274, 4.515], [1.699, 7.258, 9.907], [5.947, 4.961, 8.212], [10.146, 7.923, 7.041], [5.475, 0.032, 10.406], [6.24, 9.264, 4.318], [6.591, 2.468, 8.722], [8.578, 5.726, 4.044], [9.496, 10.64, 6.312], [0.541, 5.057, 8.67], [3.91, 8.059, 4.201], [7.545, 8.613, 6.945], [1.734, 3.626, 6.369], [6.06, 3.12, 0.648], [10.183, 5.208, 0.708], [7.562, 0.566, 1.425], [6.866, 3.488, 5.934], [7.657, 10.108, 9.341], [1.786, 0.516, 7.312], [9.397, 2.103, 10.498], [1.757, 4.177, 0.889], [9.859, 7.637, 9.776], [3.025, 6.731, 1.506], [3.731, 10.533, 5.096], [7.861, 5.035, 1.561], [10.066, 0.027, 2.783], [9.373, 2.591, 2.307]], "Sn": [[0.973, 6.865, 7.958], [7.701, 3.915, 7.753], [6.284, 0.547, 8.465], [1.174, 6.205, 1.293], [2.318, 4.056, 8.421], [8.874, 8.791, 8.465], [0.65, 9.759, 6.482], [6.243, 1.946, 4.655], [9.475, 4.512, 2.718], [6.339, 6.915, 7.634], [6.323, 8.874, 0.087], [1.258, 0.26, 3.431], [9.708, 1.903, 5.553], [3.522, 7.166, 6.024], [10.212, 3.802, 9.879], [6.791, 5.201, 4.763], [7.768, 9.92, 5.414], [3.517, 1.14, 6.606], [0.586, 8.935, 10.502]], "W": [[6.034, 4.617, 1.661], [1.258, 4.588, 4.933], [4.467, 9.744, 3.525], [2.679, 3.064, 1.922], [9.249, 1.013, 1.305]], "Zn": [[7.075, 7.905, 3.038], [3.715, 9.862, 9.659], [10.144, 8.707, 3.141], [5.154, 3.609, 9.561], [4.778, 4.018, 6.655], [3.917, 6.31, 3.123], [5.589, 1.216, 1.257], [1.053, 0.803, 9.142], [3.787, 6.558, 10.367], [9.339, 6.838, 5.546], [8.448, 6.439, 0.001]]}}, "run_times": ["r²SCAN response to a field in our DFT code, 4 runs (99 to 103 atoms): 28 to 36 s each on one H100."]}